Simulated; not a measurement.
{"formula": "CaNb2O6", "space_group": "Pbcn", "property": "the band gap as a Kohn–Sham gap plus an explicit derivative discontinuity", "method": {"name": "the GLLB-SC potential, starting from the crystal as relaxed in r²SCAN", "program": "GPAW 26.7.0", "run_in": "GLLB-SC", "in_general": "Kuisma and colleagues' potential (2010) models exact exchange, and jumps when an electron is added. It runs self-consistently on the ground state's structure, in any antiferromagnetic order, without spin–orbit coupling. Against measured gaps (Tran and Blaha's list, 2017), at measured cells, ours err by 0.35 eV without bias for 29 common s–p semiconductors. They average 0.8 eV too high for 19 wide-gap insulators, and 0.9 too low for four copper(I) compounds. GPAW gives the levels and the discontinuity, and our own scripts find the band edges. Any check in JDFTx uses pseudopotentials from an atomic solver of our own, since it can't read GPAW's files."}, "structure": {"cell": {"a": 15.001, "b": 5.784, "c": 5.218}, "sites": [["Ca", "4c", 0, 0.2221, 0.25], ["Nb", "8d", 0.1651, 0.3138, 0.7009], ["O", "8d", 0.0884, 0.0986, 0.5954], ["O", "8d", 0.0997, 0.4304, 0.9916], ["O", "8d", 0.243, 0.3599, 0.3766]], "relaxed_in": "r²SCAN", "starting_structure": "a measured one from the Crystallography Open Database"}, "values": {"band_gap_in_GLLB-SC_in_eV": 6.29, "excess_of_the_least_direct_gap_over_the_band_gap_in_GLLB-SC_in_eV": 0.04}, "notes_on_the_results": {"notes": ["Band gap in GLLB-SC, by GPAW, on the structure that r²SCAN gave: 6.29 eV, indirect, from a point near k = (0, 0, 0.34) to Γ. The least direct gap is 6.32 eV, at Γ. Here k is in the reciprocal axes of the conventional cell.", "The Kohn–Sham levels lie 4.88 eV apart, and the derivative discontinuity raises the empty ones by 1.40 eV.", "Band gap in r²SCAN itself, by our DFT code in the ground state: 4.22 eV, indirect, from a point near k = (0, 0, 0.32) to Γ."]}, "run_times": {"this_calculation": ["GPAW, GLLB-SC ground state and band-edge search (36 atoms, 24 k-points): 50 min on 16 vCPUs (AMD EPYC)."]}}